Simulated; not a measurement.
{"formula": "Ag3AuF8", "space_group": "C222", "property": "surface energy and work function", "of": {"face": "(1 1 2)", "terminations": ["F, with Ag at 0.47 Å beneath it as cut", "F, with 2 F at 0.16 Å beneath it as cut"]}, "method": {"name": "r²SCAN on a slab", "program": "dft"}, "notes": ["The cut breaks 9.5 Ag–F (2.11 to 2.33 Å) and 1.4 Au–F (1.93 Å) bonds per nm², for the two new faces together.", "The slab's two sides differ, so its energy and stress are their means, and any pair of numbers is in the order of the terminations.", "The slab is bare and stoichiometric. A learned potential (PET-OMat) chose its cut and starting positions, from which r²SCAN relaxed it, with its middle held.", "The values leave out spin–orbit coupling.", "The remaining notes are on the crystal's structure and ground state.", "Without a U, r²SCAN can turn an insulating oxide or halide with moments into a metal.", "r²SCAN can give a metal moments that are too large, or that the real one lacks, and can choose the wrong order."], "caution": "Some of these results are doubtful; see the notes after them.", "values": {"mean_surface_energy_J_per_m2": null, "work_function_eV": null}, "structure": {"cell": {"a": 5.413, "b": 11.318, "c": 6.567}, "sites": [["Ag", "2a", 0, 0, 0], ["Ag", "4k", 0.25, 0.25, 0.7465], ["Au", "2d", 0, 0, 0.5], ["F", "4g", 0, 0.195, 0], ["F", "4h", 0, 0.2399, 0.5], ["F", "8l", 0.2511, 0.4958, 0.7112]], "relaxed_in": "r²SCAN", "starting_structure": "a calculated one from the Alexandria database", "slab": {"atoms": 120, "thickness_A": 13.6, "surface_cell": {"a": 6.27, "b": 23.74, "gamma": 82.6}}}, "ground_state": {"method": "r²SCAN", "program": "dft", "energy_above_hull_meV_per_atom": 116, "magnetic_order": "antiferromagnetic"}, "notes_on_the_results": {"notes": ["More than 3.5 Å below the face, neighbouring atoms move 0.9 Å against each other as the slab relaxes, so it may no longer be a piece of this crystal. So its figures are unreliable, and none is given as a value."], "on_the_method": {"known_error": "None applies, since it gives no value."}}, "run_times": {"this_property": ["The learned potential PET-OMat, first guess at the structure, which DFT may not use (24 atoms): 11 s on 4 vCPUs (Intel Xeon).", "The learned potential PET-OMat, screening and relaxations of candidate slabs, 6 runs: from 13 s (at most 96 atoms) to 14 min (at most 96 atoms, 9 faces) on 16 vCPUs, summing to 42 min.", "r²SCAN relaxation in a fixed cell, 2 runs (120 atoms, 12 k-points, spin-polarised, cell with vacuum): 30 min (23 steps) and 59 min (14 steps) on 32 vCPUs.", "r²SCAN relaxation in a fixed cell, 2 runs (spin-polarised, cell with vacuum): 12 min (48 atoms, 28 k-points, 8 steps) and 31 min (96 atoms, 14 k-points, 12 steps) on 16 vCPUs (Intel Xeon).", "r²SCAN single point, 2 runs (120 atoms, 27 k-points, spin-polarised, cell with vacuum): 9.4 to 21 min each on 32 vCPUs.", "r²SCAN single point, 5 runs (spin-polarised): from 2.9 min (48 atoms, 250 k-points) to 13 min (24 atoms, 690 k-points) on 16 vCPUs, summing to 34 min.", "Together these used 96 vCPU-hours.", "These runs were for 4 cuts of its faces together."]}}